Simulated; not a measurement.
{"property": "formation energy and charge levels of a defect in a 2D semiconductor or insulator", "host": "monolayer PdSe₂ (pentagonal)", "formula": "PdSe2", "defect": "S on a site of Se", "symbol": "S_Se", "series": ["Atoms on a site of Se, in monolayer PdSe₂, with what is put in changing", "Monolayers with S on the site of an anion, with the host changing"], "method": "Plane-wave PAW DFT in our DFT code, on a free-standing monolayer that repeats only in its plane, with no symmetry and no vibrations. r²SCAN+rVV10 made 68 rough relaxations in a cell of 48 sites at one k-point, from different sites, remade bonds, random moves and net spins, and from the lowest neutral shapes among 120 relaxations in the learned potential PET-MAD and in another. r²SCAN+rVV10 relaxed the lowest few at each charge in the main cell of 72 sites at Γ, and HSE06, which has no dispersion here, relaxed the lowest few of those, and each charge's shape at the next. r²SCAN+rVV10 also tried HSE06's lowest. rev-vdW-DF2 relaxed only r²SCAN+rVV10's lowest, or failing that HSE06's. Each of these three functionals has its own lattice, which is held. Forces were brought under 0.025 eV/Å. The charges from −2 to +2 were tried. The screened hybrid is a single point on HSE06's structure. It is r²SCAN with a share of exact exchange that follows the sheet's calculated screening, from 7% at short range to 100% at long range. Spin–orbit coupling is only in the values that name it, which are single points with any moment along the normal. Each listed charge's lowest state in the main cell was tested by our DFT code's search for lower electronic states. A charged cell is corrected to a lone defect by our own form of the dielectric-slab correction (after Komsa and others, Phys. Rev. X 4, 031044), with r²SCAN+rVV10's static polarisabilities and the far atoms' potentials.", "lab_check_and_known_error": "This kind missed its lab check for levels, sites and ionisation energies, and passed it for the type of doping. The levels were measured by tunnelling in Mo and W dichalcogenides on substrates, while these sheets are free, and are themselves uncertain by 0.1 to 0.35 eV. With spin–orbit shifts added, HSE06's one-electron levels missed 21 measured depths by 0.30 eV on average (14% of the gap, against a mark of 10%), mostly by being shallower, and ordered 87% of clearly different pairs rightly. Its charge transition levels missed 12 by 0.29 eV (15%), the screened hybrid's by 0.27 (14%), and both ordered only 55% rightly. HSE06 had the measured type of doping in 24 of 26 cases, and the site, shape or spin in 10 of 14, some of them measured on thicker crystals, and two hosts' ionisation energies missed by 3% on average. Before doubtful measurements were set aside those were 25 of 29, 10 of 15 and, for three hosts, 6%. No formation energy was checked against a measurement. In r²SCAN+rVV10, and mostly in Mo and W dichalcogenides, a cell about twice as large moved formation energies and levels by 0.02 eV on average (under 1% of the mean energy or gap), though a shallow carrier's can move by 0.2. In that functional VASP repeated 49 formation energies to 0.02 eV on average (0.7% of their mean size), and 99 levels to under 0.01 eV (0.3% of the gap). In 59 cases from across this kind, a search with three times the starts found an HSE06 state that was over 0.1 eV lower (4% of a typical gap) at 10 of 195 charges, by up to 0.85 eV, though at none in a Mo or W dichalcogenide.", "definitions": "A defect counts as named while its guests stay near their sites and no other atom leaves its own by most of a bond. Other defects of the same atoms, such as swaps, weren't searched in full. Charge transition levels are thermodynamic, between the lowest shapes and spins found at each charge, and include the weakly screened energy of charging a sheet in vacuum. Of the band gaps, only the screened hybrid's and G₀W₀'s have that energy too, so a level just beyond another method's edge (a negative depth) can be inside a free sheet's gap. The screened hybrid's depths can be a few tenths of an eV too large, as its gap is mostly wider than G₀W₀'s and lacks spin–orbit coupling. A substrate or a dielectric would narrow the gap, and make donors and acceptors shallower. A carrier spreads over the cell if its mean weight on the outer half of the atoms is over 60% of that on all. A charge that is only such a carrier isn't counted, and a method that doesn't hold a charge has no value for its levels. A defect that is positive at mid-gap acts as a donor, and one that is negative as an acceptor, while a neutral one may still be a deep trap. There two charges are given where a level lies within 0.1 eV, and a neutral defect's spread carrier counts as given up. The screening length is 2π times the in-plane polarisability. One-electron levels are Kohn–Sham eigenvalues above that method's valence band, aligned by the far atoms with no charge correction. They're among the ten bands on either side of the last filled one, less those that spread over the cell. Without spin or spin–orbit coupling each holds two electrons. HSE06's solid reservoirs have r²SCAN+rVV10's cells, which are scaled to its own minimum unless they hold layers, chains or molecules. In a limit that is rich in one of the host's elements, the monolayer sets the other's, and no further compound is considered. A method in which the monolayer is unstable against its elements has no such limits. Heights count from the bent sheet, and nearest atoms are in Å from the defect's middle, with z along the normal. Moments are Hirshfeld's. A small v is a vacancy.", "notes": ["HSE06 suits metals poorly, so its formation energies that rest on metallic Pd are less sure, though the levels don't rest on that. In HSE06, r²SCAN+rVV10 and rev-vdW-DF2 that metal has a cohesion of about 3.0, 4.4 and 4.0 eV an atom.", "At the charge +2, r²SCAN+rVV10 didn't hold a further hole at the defect.", "At the charge +1, r²SCAN+rVV10 didn't hold a further hole at the defect.", "In HSE06 the level to the charge -2 lies well inside the conduction band, and isn't listed."], "host_values": {"lattice_constants_Å": {"HSE06": [5.681, 5.846], "r²SCAN+rVV10": [5.642, 5.846], "rev-vdW-DF2": [5.678, 5.882]}, "bonds_in_HSE06_Å": {"Se–Se": [2.37], "Pd–Se": [2.43, 2.44]}, "band_gap_eV": {"HSE06": 2.21, "screened hybrid": 2.8, "r²SCAN+rVV10": 1.61, "rev-vdW-DF2": 1.39, "r²SCAN+rVV10 with spin–orbit coupling": 1.6, "G₀W₀ from r²SCAN, on HSE06's structure": 2.54}, "valence_band_from_the_vacuum_eV": {"HSE06": -5.97, "screened hybrid": -6.3, "r²SCAN+rVV10": -5.61, "rev-vdW-DF2": -5.6, "r²SCAN+rVV10 with spin–orbit coupling": -5.61}, "static_screening_length_in_r²SCAN+rVV10_Å": 28.5, "formation_energy_eV_per_formula_unit": {"HSE06": -1.3, "r²SCAN+rVV10": -0.51, "rev-vdW-DF2": -0.38}}, "formation_energy_when_neutral_eV": {"from α-S and solid Se (P3_121)": {"HSE06": 0.07, "r²SCAN+rVV10": -0.02, "rev-vdW-DF2": -0.05}, "on the two limits": "They are lower bounds, since a guest's own compounds with the host's elements may form first, which can raise them by several eV.", "Se-rich, with S from α-S": {"HSE06": 0.07, "r²SCAN+rVV10": -0.02, "rev-vdW-DF2": -0.05}, "Pd-rich, with S from α-S": {"HSE06": -0.59, "r²SCAN+rVV10": -0.27, "rev-vdW-DF2": -0.24}}, "charge_with_the_Fermi_level_at_mid_gap": {"HSE06": "0", "screened hybrid": "0", "r²SCAN+rVV10": "0", "rev-vdW-DF2": "0"}, "charges_stable_within_the_gap": {"HSE06": [0], "screened hybrid": [0]}, "charge_transition_levels": [{"transition": "(0/-1)", "caution": "Some of these results are doubtful; see the notes after them.", "from_the_vacuum_eV": {"HSE06": -3.21, "screened hybrid": -3.36, "r²SCAN+rVV10": -3.39, "r²SCAN+rVV10 with spin–orbit coupling": -3.39}, "above_the_valence_band_eV": {"HSE06": 2.76, "screened hybrid": 2.94, "r²SCAN+rVV10": 2.22, "r²SCAN+rVV10 with spin–orbit coupling": 2.21}, "below_the_conduction_band_eV": {"HSE06": -0.55, "screened hybrid": -0.14, "r²SCAN+rVV10": -0.61, "r²SCAN+rVV10 with spin–orbit coupling": -0.61}, "notes_on_the_results": {"caution": ["At the charge -1 the carrier is lower when spread over the cell in HSE06 and r²SCAN+rVV10, where a higher state that holds it is counted."]}}], "agreement_of_the_methods": "HSE06, r²SCAN+rVV10 and rev-vdW-DF2 all put the formation energy from the elements within 0.15 eV of zero. HSE06, screened hybrid, r²SCAN+rVV10 and rev-vdW-DF2 agree on its charge at mid-gap. From the vacuum, the 3 functionals' (0/-1) levels span 0.18 eV, or 8% of HSE06's gap.", "states": [{"charge": 0, "method": "HSE06", "net_spin_μB": 0, "structure": "One S lies 0.20 Å inwards from a site of Se, with 1 Se at 2.24 Å and 2 Pd at 2.33 Å.", "Bader_charges_e": ["S -0.34"], "one_electron_levels_in_the_gap_eV": {"HSE06": [], "r²SCAN+rVV10 with spin–orbit coupling": []}, "nearest_atoms": ["S 0.00 0.00 0.50", "Se -1.25 1.37 -0.77", "Pd -0.64 -2.17 -0.08", "Pd 2.16 0.68 -0.10", "Se 1.58 -2.89 0.66", "Se 1.56 2.90 0.71", "Se 2.82 -1.54 -0.84", "Se -2.88 -1.53 -0.78", "Pd -3.47 0.70 -0.01", "Pd -0.64 3.60 -0.02"]}, {"charge": -1, "method": "HSE06", "net_spin_μB": 1, "structure": "One S lies 0.15 Å sideways from a site of Se, with 2 Pd at 2.30 Å. From it, that site's other neighbours are 1 Se at 2.75 Å.", "largest_moments_μB": ["Se 0.43", "S 0.36"], "Bader_charges_e": ["S -0.40"], "one_electron_levels_in_the_gap_eV": {"HSE06": ["0.12: up, filled, 60% on Se, 31% on Pd, 10% on S", "1.44: up, filled, 50% on Se, 32% on S, 18% on Pd", "0.01: down, filled, 61% on Se, 27% on Pd, 12% on S", "0.18: down, filled, 54% on Se, 31% on Pd, 15% on S"], "r²SCAN+rVV10 with spin–orbit coupling": ["0.10: filled", "0.15: filled", "1.39: filled"]}, "charge_correction_eV": 0.69, "nearest_atoms": ["S 0.00 0.00 0.67", "Pd -0.66 -2.12 0.06", "Pd 2.07 0.72 -0.07", "Se -1.47 1.57 -1.04", "Se 1.36 2.94 0.63", "Se 1.54 -2.83 0.78", "Se 2.73 -1.50 -0.77", "Se -2.86 -1.39 -0.74", "Pd -3.57 0.83 -0.08"]}], "run_times": ["r²SCAN+rVV10 single point in our DFT code (48 atoms): 26 s on 4 vCPUs (AMD EPYC).", "r²SCAN+rVV10 rough relaxations of the search, up to eight in turn, in our DFT code, 17 runs (48 atoms): 58 to 1,884 s each on 4 vCPUs (AMD EPYC, Intel Xeon).", "relaxations with a learned potential, and not DFT (48 atoms): 7 s on one shared H100.", "relaxations with the learned potential PET-MAD, and not DFT (48 atoms): 61 s on 16 vCPUs (Intel Xeon).", "r²SCAN+rVV10 single point in our DFT code, 4 runs (72 atoms): 30 to 120 s each on 16 vCPUs (AMD EPYC, Intel Xeon).", "r²SCAN+rVV10 relaxation in our DFT code, 7 runs (72 atoms): 68 to 251 s each on 16 vCPUs (AMD EPYC, Intel Xeon).", "HSE06 single point in our DFT code (72 atoms): 16 s on one H200.", "HSE06 relaxation in our DFT code, 4 runs (72 atoms): 10 to 16 s each on one H200.", "HSE06 relaxation in our DFT code, 3 runs (72 atoms): 313 to 917 s each on 16 vCPUs (AMD EPYC, Intel Xeon).", "HSE06 search for a lower electronic state in our DFT code, 2 runs (72 atoms): 23 to 35 s each on one H200.", "r²SCAN+rVV10 search for a lower electronic state in our DFT code, 2 runs (72 atoms): 185 to 222 s each on 16 vCPUs (AMD EPYC, Intel Xeon).", "screened hybrid single point in our DFT code (72 atoms): 26 s on one H200.", "screened hybrid single point with a search for a lower electronic state in our DFT code, 2 runs (72 atoms): 33 to 64 s each on one H200.", "rev-vdW-DF2 single point in our DFT code (72 atoms): 23 s on 16 vCPUs (AMD EPYC).", "rev-vdW-DF2 relaxation with a search for a lower electronic state in our DFT code, 2 runs (72 atoms): 36 to 223 s each on 16 vCPUs (AMD EPYC, Intel Xeon).", "r²SCAN+rVV10 spin–orbit single point in our DFT code (72 atoms): 11 s on one H200.", "r²SCAN+rVV10 spin–orbit single point with a search for a lower electronic state in our DFT code, 2 runs (72 atoms): 15 to 23 s each on one H200."]}